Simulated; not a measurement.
{"formula": "MgSn(BO3)2", "space_group": "R-3", "property": "point defect", "of": {"defect": "interstitial O"}, "method": {"name": "HSE06 supercell at one k-point, with the atoms held where r²SCAN left them after a search in PBEsol, and corrected for its size", "program": "VASP 6.6.1, with our DFT code for the band gap and the permittivities, and pydefect 0.10.1 for the correction", "known_error": "This sort of defect wasn't checked systematically, but donors' levels deeper than 0.1 eV were 0.3 eV from measured ones on average, and anion vacancies' 0.5 eV."}, "notes": ["Charges from +2 to −2 were calculated, in a supercell of 110 atoms whose images lie 10.3 Å apart. There, at one mean-value k-point, away from Γ, VASP relaxed 16 defect structures with PBEsol, and then, with r²SCAN, the best at each charge that the defect held. A relaxation stops, often at its first step in the second functional, once it is predicted to gain under 4 meV more in the first or 8 meV in the second, and that gain is counted. One that runs out of steps may have up to 50 meV left. The size correction (after Kumagai and Oba) uses a static permittivity of 7.4 to 8.4 by axis.", "Each charge's spin was chosen at a k-point that splits degenerate levels, and in PBEsol unless another came close there, so a higher one may be the true one. Only its likeliest places were calculated, so a lower one may have been missed. Only the nearest neighbours are listed, so longer bonds may be left out.", "The remaining notes are on the crystal's structure and ground state.", "The gap in r²SCAN is typically 20 to 30% too narrow, by our tests."], "caution": "Some of these results are doubtful; see the notes after them.", "values": {"host_band_gap_eV": 5.84, "stable_charges": [1, 0, -2], "transition_levels": [{"charges": "+1/0", "above_valence_band_eV": 0.67, "below_conduction_band_eV": 5.17}, {"charges": "0/-2", "above_valence_band_eV": 3.65, "below_conduction_band_eV": 2.19}]}, "structure": {"cell": {"a": 4.715, "c": 14.937}, "sites": [["Mg", "3a", 0, 0, 0], ["Sn", "3b", 0, 0, 0.5], ["B", "6c", 0, 0, 0.248], ["O", "18f", 0.0024, 0.2932, 0.2485]], "relaxed_in": "r²SCAN", "starting_structure": "a calculated one from the Materials Project"}, "ground_state": {"method": "r²SCAN", "program": "our DFT code", "energy_above_hull_meV_per_atom": 0, "magnetic_order": "none"}, "notes_on_the_results": {"notes": ["VASP then ran HSE06 on five of the defect's structures and on the perfect cell, with the atoms held. Those are the states that were stable in r²SCAN or might become so, and the hybrid hasn't tested any other charge. The valence-band top is the perfect cell's highest level, moved by r²SCAN's step from its k-point to the true top, and the gap of 5.8 eV is HSE06's by our DFT code. These values leave out spin–orbit coupling, which hardly changes the ground state's gap.", "As the Fermi level rises through the gap, the defect's charge goes from +1 to 0, then −2. (+1/0) lies 0.67 eV above the valence-band top and 5.17 eV below the conduction-band bottom. (0/−2) lies 3.65 eV above the valence-band top and 2.19 eV below the conduction-band bottom. It takes more than one electron at once (negative U), and there the charge −1 lies 0.22 eV higher.", "Counting from the valence-band top, the study from r²SCAN's energies, in the same gap, has (+2/+1) at 0.14 eV; (+1/0) at 1.02 eV; (0/−2) at 3.63 eV.", "At a charge of −2, it has 1 B at 1.40 Å, 1 Sn at 2.06 Å and 1 Mg at 2.08 Å. At a charge of 0, it has 1 B at 1.50 Å, 1 O at 1.50 Å and 1 Mg at 2.03 Å. At a charge of +1, with one unpaired electron and 79% of the atoms' spin on three O, it has 1 O at 1.43 Å and 1 B at 1.54 Å.", "At a charge of +1, HSE06 leaves a force of 1.7 eV/Å, net of any in the perfect cell, on an atom, so that state might gain up to some tenths of an eV by relaxing.", "HSE06 often makes so wide a gap too narrow, by a few tenths of an eV or, in the widest, by over 2 eV, so levels may lie further from one edge or both than is given, and one just inside the true gap may be missed."]}, "run_times": {"this_property": ["Our DFT code, r²SCAN single point (10 atoms, 100 k-points): 6 s on 4 vCPUs (AMD EPYC).", "Our DFT code, HSE06 single point with band energies (10 atoms, 4×4×4 k-mesh, bands at 1 k-point): 15 s on 16 vCPUs (AMD EPYC).", "Our DFT code, r²SCAN single point with band energies (10 atoms, 200 k-points, bands at 4 k-points): 8 s on 4 vCPUs (AMD EPYC).", "Our DFT code, r²SCAN DFPT Γ-point phonons, permittivity and Born charges with their ground state (10 atoms, 100 k-points, further k-points of its own for the field's response): 16 s on 16 vCPUs (AMD EPYC).", "pydefect, finite-size charge corrections, 19 runs: 2 to 4 s each on 4 vCPUs, summing to 44 s.", "Its runs, timed or not, include those on the perfect crystal, and the semilocal search for the defect's structures."]}}